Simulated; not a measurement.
{"formula": "C16H28N10O10Zn", "space_group": "P-1", "property": "band gap", "method": {"name": "HSE06, without phonons or spin–orbit coupling, but for the values that name the coupling", "program": "dft", "known_error": "In our tests on crystals of molecules or rare-gas atoms, HSE06's gap was 2 to 4.6 eV narrower than our G₀W₀'s and 3.8 narrower than one measured band gap, though 0.3 above one edge of absorption."}, "notes": ["Coordinates of k are in the reciprocal axes of the conventional cell."], "structure": {"cell": {"a": 7.499, "b": 8.998, "c": 9.03, "alpha": 95.75, "beta": 107.03, "gamma": 96.01}, "sites": [["Zn", "1a", 0, 0, 0], ["C", "2i", 0.0737, 0.8569, 0.3089], ["C", "2i", 0.14, 0.7894, 0.5808], ["C", "2i", 0.2479, 0.0731, 0.3519], ["C", "2i", 0.255, 0.6633, 0.5968], ["C", "2i", 0.275, 0.0224, 0.4935], ["C", "2i", 0.4002, 0.6367, 0.7212], ["C", "2i", 0.4367, 0.3145, 0.8612], ["C", "2i", 0.4519, 0.6008, 0.2297], ["O", "2i", 0.0132, 0.5428, 0.8214], ["O", "2i", 0.1161, 0.2286, 0.0614], ["O", "2i", 0.248, 0.9584, 0.944], ["O", "2i", 0.3102, 0.3759, 0.898], ["O", "2i", 0.4808, 0.1879, 0.8933], ["N", "2i", 0.1219, 0.9688, 0.2373], ["N", "2i", 0.1634, 0.885, 0.4642], ["N", "2i", 0.211, 0.5398, 0.4867], ["N", "2i", 0.3191, 0.4389, 0.5363], ["N", "2i", 0.435, 0.4976, 0.6781], ["H", "2i", 0.0246, 0.2437, 0.7458], ["H", "2i", -0.0088, 0.7425, 0.5472], ["H", "2i", 0.05, 0.3065, 0.0995], ["H", "2i", 0.0544, 0.489, 0.2904], ["H", "2i", 0.1322, 0.5029, 0.844], ["H", "2i", 0.1863, 0.2779, 0.999], ["H", "2i", 0.1737, 0.8606, 0.6931], ["H", "2i", 0.3057, 0.178, 0.3254], ["H", "2i", 0.3285, 0.0481, 0.9339], ["H", "2i", 0.3305, 0.9017, 0.0154], ["H", "2i", 0.3612, 0.0689, 0.6105], ["H", "2i", 0.3244, 0.5348, 0.1479], ["H", "2i", 0.4109, 0.6801, 0.3086], ["H", "2i", 0.4753, 0.7021, 0.8331]], "relaxed_in": "r²SCAN+rVV10", "starting_structure": "a measured one from the Crystallography Open Database"}, "values": {"band_gap_eV": 5.01, "gap_type": "direct", "valence_top_at": "zone-boundary point k = (0.5, 0, −0.5)", "conduction_bottom_at": "zone-boundary point k = (0.5, 0, −0.5)", "least_direct_gap_eV": 5.01, "band_gap_with_spin_orbit_eV": 5.01}, "ground_state": {"method": "r²SCAN+rVV10", "program": "dft", "energy_above_hull_meV_per_atom": 191, "band_gap_eV": 4.07, "magnetic_order": "none"}, "notes_on_the_results": {"notes": ["The valence bands are as high at the zone-boundary point k = (0.5, −0.5, 0), to within 0.01 eV.", "Spin–orbit coupling doesn't change the gap in r²SCAN on this structure, and so is taken not to change HSE06's.", "The remaining notes are on the crystal's structure and ground state.", "Its volume ends 6% smaller than in the measured structure from which it began. The calculation leaves out thermal and zero-point expansion."]}, "run_times": {"this_property": ["HSE06 single point with band energies (65 atoms, 12 k-points, bands at 6 k-points): 22 s on 16 vCPUs (AMD EPYC).", "r²SCAN single point, 2 runs (65 atoms): 8 s (18 k-points) and 69 s (72 k-points) on 16 vCPUs (Intel Xeon).", "r²SCAN single point with band energies, 2 runs (65 atoms, 18 k-points): 25 s (bands at 47 k-points) and 54 s (bands at 78 k-points) on 16 vCPUs (Intel Xeon).", "r²SCAN+SOC single point with band energies (65 atoms, 18 k-points, with a search for the band edges over many further k-points): 22 s on 16 vCPUs (AMD EPYC).", "Together these used 53 vCPU-minutes.", "Of these, the runs added for a study of the band edges with spin–orbit coupling (methods run: r²SCAN, r²SCAN+SOC) used 47 vCPU-minutes.", "A calculation may also rest on runs that weren't added for it."]}}